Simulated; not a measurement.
{"material": "I4₁md NbP(103) on Pnma NiSi(001)", "family": "joints between two conductors", "design": {"substrate": "NiSi", "film": "NbP", "fit": 1}, "method": "One abrupt interface between two stoichiometric slabs in vacuum, at 0 K, with the film strained to the substrate. Each crystal was relaxed beforehand in r²SCAN+rVV10 in VASP. The learned potential PET-MAD ranked its faces and endings, and with D3 chose the arrangement, and but for a ferromagnet set the film's thinning and inner displacements and each slab's far face, which DFT holds as they are. r²SCAN+rVV10 in our DFT code (PAW, 480 eV, dipole correction) relaxed up to 6 Å on each side of the interface, and the same atoms of each slab alone, for up to three pairs of endings. The values are those of the pair with the highest work of separation less what its two cuts cost in the potential.", "check_against_measurements": {"summary": "The works were compared with published values for 30 pairs. The 6 pairs of solid elements, whose values rest on estimated surface energies, were 0.27 J/m² off (root mean square), but the 24 of a metal on a carbide, nitride or boride, mostly measured as liquid drops and then raised by 28% (the median by which the solid metals' calculated surface energies exceed their liquids' measured surface tensions), were 1.3 J/m² too high on average, and their differences hardly beat predicting none (1.15 against 1.26 J/m²). The work functions of 41 faces, nearly all of elements, were 0.31 eV off, and 0.11 eV too low on average. Works between other compounds, and the distance, are unchecked. About a fifth of the library was added after this comparison: most of its magnets, ordered alloys and semimetals, every crystal of over 24 atoms, and those with Pr, Nd or a noble gas.", "properties": {"work of separation": {"bar": "missed, with an error in a change of 1.18 J/m², against a bar of 0.45 and 1.44 for predicting no change", "least_change_taken_as_resolved": "1.45 J/m²"}, "contact potential": {"bar": "missed, with an error in a change of 0.41 eV, against a bar of 0.30 and 0.82 for predicting no change", "least_change_taken_as_resolved": "0.45 eV"}}}, "warnings": ["Nothing tests whether the two crystals would react, or whether this interface could be grown. Other faces, endings or oxygen contents can give very different values."], "caution": "Some of these results are doubtful; see the notes after them.", "substrate": {"formula": "NiSi", "space_group": "Pnma", "lattice_lengths_A": [5.109, 3.329, 5.567], "face": "(001)", "cells_in_the_ending": 1, "outer_planes_before_relaxing": "Si, Ni at 0.6 Å, Ni at 1.3 Å, Si at 1.9 Å", "bare_work_function_eV": 4.56}, "film": {"formula": "NbP", "space_group": "I4_1md", "lattice_lengths_A": [3.334, 3.334, 11.399], "face": "(103)", "cells_in_the_ending": 1, "outer_planes_before_relaxing": "P, NbP at 0.6 Å, Nb at 1.3 Å, P at 2.5 Å", "bare_work_function_eV": 4.99}, "fit": "2 cells of NbP(103) on 3 of NiSi(001), with [010] along [010], in 51.0 Å² and 100 atoms; the film is strained by +1.1% and −0.2% in the plane and −0.1% along its normal", "values": {"work_of_separation_J_per_m2": 2.95, "shortest_distance_across_A": 2.24, "contact_potential_eV": 0.42}, "standard_errors": {}, "definitions": {"work_of_separation_J_per_m2": "The energy to part the interface into two relaxed slabs, with the film still strained.", "shortest_distance_across_A": "The shortest distance between an atom of the substrate and one of the film.", "contact_potential_eV": "The film's work function less the substrate's, on the bare faces that join."}, "search": ["the learned potential PET-MAD, with D3's dispersion, relaxed 32 placings, and has a work of separation of 3.21 J/m² for this one", "NiSi ends, before relaxing and in one cell of its face, in Si, Ni at 0.6 Å, Ni at 1.3 Å, Si at 1.9 Å", "NbP ends, before relaxing and in one cell of its face, in P, NbP at 0.6 Å, Nb at 1.3 Å, P at 2.5 Å"], "other_endings": [], "bonding": "shortest distance across 2.24 Å (P–Si, the film's atom first); contacts within 1.17 times their covalent radii and 0.7 Å of both atoms' shortest: P–Si 2.0 per nm² at 2.24 Å, P–Ni 9.8 per nm² at 2.29–2.48 Å, Nb–Si 7.8 per nm² at 2.53–2.61 Å, Nb–Ni 5.9 per nm² at 2.94–3.07 Å", "structure": {"cell_A": [[3.329, 0.0, 0.0], [0.0, 15.327, 0.0], [0.0, 0.0, 38.4]], "symbols": "Si Ni Ni Si Si Ni Ni Si Si Ni Ni Si Si Ni Ni Si Si Ni Ni Si Si Ni Ni Si Si Ni Ni Si Si Ni Ni Si Si Ni Ni Si Si Ni Ni Si Si Ni Ni Si Si Ni Ni Si Si Ni Ni Si Si Ni Ni Si Si Ni Ni Si Nb Nb P P Nb Nb P P Nb Nb P P Nb Nb P P Nb Nb P P Nb Nb P P Nb Nb P P Nb Nb P P Nb Nb P P Nb Nb P P", "substrate_atoms": 60, "positions_from_the_learned_potential_A": [[2.5, 0.94, 6.82], [0.83, 2.42, 7.24], [0.83, 5.02, 7.9], [2.5, 3.46, 8.38], [0.83, 1.61, 9.4], [2.5, 0.02, 9.95], [2.5, 2.6, 10.61], [0.83, 4.19, 11.21], [2.5, 0.91, 12.12], [0.83, 2.51, 12.71], [0.83, 5.07, 13.39], [2.5, 3.47, 13.98], [0.83, 1.67, 14.88], [2.49, 0.04, 15.43], [2.49, 2.65, 16.14], [0.83, 4.2, 16.89], [2.49, 0.9, 17.48], [0.83, 2.44, 18.27], [0.83, 4.99, 19.08], [2.49, 1.67, 19.67], [2.5, 6.04, 6.82], [0.83, 7.53, 7.24], [0.83, 10.13, 7.9], [2.5, 8.57, 8.38], [0.83, 6.72, 9.4], [2.5, 5.13, 9.95], [2.5, 7.71, 10.61], [0.83, 9.3, 11.21], [2.5, 6.02, 12.12], [0.83, 7.62, 12.71], [0.83, 10.18, 13.39], [2.5, 8.58, 13.98], [0.83, 6.73, 14.93], [2.49, 5.14, 15.56], [2.49, 7.67, 16.17], [0.83, 9.31, 16.76], [2.5, 6.01, 17.83], [0.83, 7.62, 18.19], [0.83, 10.25, 19.0], [2.5, 8.66, 19.34], [2.5, 11.15, 6.82], [0.83, 12.64, 7.24], [0.83, 15.24, 7.9], [2.5, 13.68, 8.38], [0.83, 11.83, 9.4], [2.5, 10.24, 9.95], [2.5, 12.82, 10.61], [0.83, 14.41, 11.21], [2.5, 11.13, 12.12], [0.83, 12.73, 12.71], [0.83, 15.29, 13.39], [2.5, 13.69, 13.98], [0.83, 11.85, 14.89], [2.49, 10.26, 15.5], [2.49, 12.81, 16.15], [0.83, 14.39, 16.7], [2.5, 11.15, 17.67], [0.83, 12.76, 18.27], [0.83, 0.03, 18.87], [2.49, 13.84, 19.42], [2.5, 4.81, 31.48], [2.5, 1.42, 31.1], [0.84, 6.69, 31.58], [0.84, 3.16, 30.76], [2.5, 6.89, 29.49], [2.5, 3.63, 28.81], [2.5, 1.05, 28.74], [0.83, 5.46, 28.17], [0.83, 1.46, 26.9], [2.5, 5.84, 26.28], [2.5, 3.29, 26.27], [2.5, 0.01, 25.63], [0.83, 3.69, 24.39], [0.83, 0.4, 23.72], [2.5, 5.51, 23.78], [2.5, 2.23, 23.14], [0.83, 5.91, 21.91], [0.83, 2.7, 21.27], [0.84, 15.29, 21.2], [2.49, 4.54, 20.57], [0.83, 12.47, 31.48], [0.84, 9.08, 31.1], [2.5, 14.36, 31.58], [2.5, 10.83, 30.76], [0.83, 14.56, 29.49], [0.83, 11.29, 28.81], [0.83, 8.71, 28.74], [2.5, 13.13, 28.17], [2.5, 9.12, 26.9], [0.83, 13.5, 26.28], [0.83, 10.95, 26.27], [0.83, 7.66, 25.68], [2.5, 11.35, 24.42], [2.5, 8.07, 23.81], [0.83, 13.17, 23.8], [0.83, 9.88, 23.23], [2.5, 13.49, 21.94], [2.5, 10.27, 21.41], [2.5, 7.69, 21.36], [0.83, 12.0, 20.55]], "relaxed_positions_A": [[2.5, 0.94, 6.82], [0.83, 2.42, 7.24], [0.83, 5.02, 7.9], [2.5, 3.46, 8.38], [0.83, 1.61, 9.4], [2.5, 0.02, 9.95], [2.5, 2.6, 10.61], [0.83, 4.19, 11.21], [2.5, 0.91, 12.12], [0.83, 2.51, 12.71], [0.83, 5.07, 13.39], [2.5, 3.47, 13.98], [0.83, 1.67, 14.89], [2.5, 0.04, 15.42], [2.5, 2.66, 16.15], [0.83, 4.23, 16.9], [2.5, 0.89, 17.47], [0.83, 2.44, 18.24], [0.83, 4.97, 19.1], [2.5, 1.73, 19.62], [2.5, 6.04, 6.82], [0.83, 7.53, 7.24], [0.83, 10.13, 7.9], [2.5, 8.57, 8.38], [0.83, 6.72, 9.4], [2.5, 5.13, 9.95], [2.5, 7.71, 10.61], [0.83, 9.3, 11.21], [2.5, 6.02, 12.12], [0.83, 7.62, 12.71], [0.83, 10.18, 13.39], [2.5, 8.58, 13.98], [0.83, 6.74, 14.93], [2.5, 5.15, 15.57], [2.5, 7.68, 16.18], [0.83, 9.32, 16.79], [2.5, 6.03, 17.87], [0.83, 7.63, 18.21], [0.83, 10.25, 19.04], [2.5, 8.64, 19.42], [2.5, 11.15, 6.82], [0.83, 12.64, 7.24], [0.83, 15.24, 7.9], [2.5, 13.68, 8.38], [0.83, 11.83, 9.4], [2.5, 10.24, 9.95], [2.5, 12.82, 10.61], [0.83, 14.41, 11.21], [2.5, 11.13, 12.12], [0.83, 12.73, 12.71], [0.83, 15.29, 13.39], [2.5, 13.69, 13.98], [0.83, 11.85, 14.9], [2.5, 10.26, 15.51], [2.5, 12.79, 16.16], [0.83, 14.37, 16.69], [2.5, 11.15, 17.72], [0.83, 12.78, 18.29], [0.83, 0.04, 18.88], [2.5, 13.86, 19.51], [2.5, 4.81, 31.56], [2.5, 1.42, 31.18], [0.83, 6.7, 31.65], [0.83, 3.17, 30.84], [2.5, 6.9, 29.57], [2.5, 3.63, 28.89], [2.5, 1.05, 28.81], [0.83, 5.47, 28.25], [0.83, 1.47, 26.98], [2.5, 5.85, 26.36], [2.5, 3.29, 26.35], [2.5, 0.01, 25.69], [0.83, 3.68, 24.46], [0.83, 0.39, 23.78], [2.5, 5.51, 23.85], [2.5, 2.23, 23.2], [0.83, 5.87, 21.97], [0.83, 2.68, 21.3], [0.83, 15.25, 21.22], [2.5, 4.52, 20.61], [0.83, 12.48, 31.56], [0.83, 9.09, 31.18], [2.5, 14.36, 31.65], [2.5, 10.83, 30.84], [0.83, 14.56, 29.57], [0.83, 11.3, 28.89], [0.83, 8.72, 28.81], [2.5, 13.14, 28.25], [2.5, 9.13, 26.98], [0.83, 13.51, 26.36], [0.83, 10.96, 26.35], [0.83, 7.66, 25.75], [2.5, 11.35, 24.5], [2.5, 8.07, 23.87], [0.83, 13.16, 23.87], [0.83, 9.89, 23.29], [2.5, 13.47, 22.01], [2.5, 10.26, 21.46], [2.5, 7.65, 21.43], [0.83, 11.98, 20.64]], "largest_force_eV_per_A": 0.014}, "notes_on_the_results": {"warnings": ["The interface has rearranged, moving an atom of Si in NiSi by 1.7 Å. The work includes that, and another search could end elsewhere."]}, "run_times": ["structure search with the learned potential PET-MAD and D3 (100 atoms): 184 s on 16 vCPUs (AMD EPYC).", "r²SCAN+rVV10 relaxation of a slab in our DFT code, 3 runs (40 to 100 atoms): 52 to 358 s each on 16 vCPUs (AMD EPYC, Intel Xeon).", "r²SCAN+rVV10 single point of a slab in our DFT code, 3 runs (40 to 100 atoms): 41 to 187 s each on 16 vCPUs (AMD EPYC, Intel Xeon)."]}